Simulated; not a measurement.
{"formula": "CsICl2", "space_group": "R-3m", "property": "electric field gradients and quadrupole couplings", "method": {"name": "r²SCAN+rVV10", "program": "dft", "known_error": "In our tests on 74 crystals, 83 quadrupole couplings of various elements lay typically 10% from the measured ones, and within 25% four times in five, though small ones can be far off."}, "notes": ["The gradients are for atoms at rest. Vzz is the tensor's principal value of largest size. A coupling is the size of eQVzz/h, for the isotope's tabulated quadrupole moment Q (Stone, IAEA, INDC(NDS)-0833, 2021).", "Spin–orbit coupling is left out, which can move the gradients at and beside I. In our tests it moved some heavy elements' by next to nothing, and Bi's in Bi₂Se₃ by over half.", "The remaining notes are on the crystal's structure and ground state.", "A crystal with this formula and space group has been made, but this one began from another, predicted structure, and needn't have the same arrangement of atoms.", "The gap of a halide in r²SCAN+rVV10 is typically 25 to 35% too narrow, by our tests.", "With spin–orbit coupling a gap in r²SCAN+rVV10 is usually too narrow, so it needn't be nearer the real one than the gap without."], "values": {"sites": {"Cs": {"Vzz_1e21_V_per_m2": 10.0, "asymmetry": 0.0, "isotope": "133Cs", "quadrupole_coupling_size_MHz": 0.832, "highest_NQR_line_MHz": 0.178}, "I": {"Vzz_1e21_V_per_m2": 180, "asymmetry": 0.0, "isotope": "127I", "quadrupole_coupling_size_MHz": 2994, "highest_NQR_line_MHz": 898}, "Cl": {"Vzz_1e21_V_per_m2": 21.0, "asymmetry": 0.0, "Vzz_axis": "along c (towards a neighbouring I)", "isotope": "35Cl", "quadrupole_coupling_size_MHz": 41.5, "highest_NQR_line_MHz": 20.8}}}, "structure": {"cell": {"a": 5.716, "c": 21.697}, "sites": [["Cs", "3a", 0, 0, 0], ["I", "3b", 0, 0, 0.5], ["Cl", "6c", 0, 0, 0.3818]], "relaxed_in": "r²SCAN+rVV10", "starting_structure": "a calculated one from the Alexandria database"}, "ground_state": {"method": "r²SCAN+rVV10", "program": "dft", "energy_above_hull_meV_per_atom": 104, "magnetic_order": "none"}, "notes_on_the_results": {"notes": ["By Löwdin's projections, Cl's p orbital along the axis of Vzz holds 1.56 electrons, and the two across it 1.91 each on average. These counts move charge from anions to cations, so they compare only between sites with like neighbours, and to about 0.03 electron. In our tests such counts followed large changes of a gradient, but not always those of about 10%.", "The remaining notes are on the crystal's structure and ground state.", "The crystal lies 104 meV per atom above another structure of this formula, a measured one (COD 2106471) in space group R-3m too but with its atoms arranged differently."]}, "run_times": {"this_property": ["r²SCAN+rVV10 single point with electric field gradients (4 atoms, 196 k-points): 11 s on 4 vCPUs (Intel Xeon).", "r²SCAN+rVV10 single point (4 atoms, 196 k-points): 11 s on 4 vCPUs (Intel Xeon).", "Together these used 88 vCPU-seconds."]}}